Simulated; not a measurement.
{"property": "core-level binding energies and their shifts (XPS)", "surface": "bare amorphous Al₂O₃", "species": "CO (carbon monoxide), adsorbed whole. Its C is bonded to 1 Al of the surface.", "series": ["Core levels after adsorption of CO on bare Al₂O₃, changing its form and face", "Core levels after adsorption of CO on amorphous Al₂O₃, changing how the surface is ended"], "slab": "The slab was cut from a glass that the learned potential PET-MAD-S 1.6 quenched from the melt, and that r²SCAN+rVV10 relaxed to zero stress. Its lower part is held, and carries three split water molecules. That potential placed the water, and annealed the slab, and r²SCAN+rVV10 then chose among several forms. Here its cell has 36 Al, 58 O, 6 H and C in all, on 1.11 nm², which makes 0.90 of the added species per nm². This is one patch of 1.1 nm² of one glass, whose sites differ from each other and from other patches'.", "definition": "A binding energy is the energy that takes one electron out of that atom's core shell, with the other electrons relaxed and the nuclei held, as in the main line of an X-ray photoelectron spectrum (XPS). It counts from the clean face's vacuum level, with the substrate's own lines held where they are on the clean face, as spectra are aligned in practice. A measured spectrum counts from the sample's Fermi level, and so lies several eV lower, so it's the distances between the lines here, the substrate's included, that compare with one. A shift is this line less the other, so that a positive one is a higher binding energy. Its initial-state part is the change in the depth of the shell's Kohn–Sham level without a hole, and its final-state part is the rest, which is negative where the hole is better screened. Satellites, multiplets and vibrations are left out.", "method": "Plane-wave PAW DFT in VASP 6.6.1, in r²SCAN, HSE06 and PBEsol, all on that one structure, with a cutoff of 450 eV, real-space projectors, Gaussian smearing of 0.05 eV, the Γ point, and the Coulomb kernel cut off across the vacuum. The PAW files are Al_GW, O, H and C. Each energy is the difference of two self-consistent total energies, with and without the hole (ΔSCF). The hole is spherical and has no spin, and the rest of the core is frozen. The runs have no spin. The electron leaves the slab. Our own classical correction turns the thin slab, with a hole in every cell, into a thick solid with one hole. It treats the hole as a charge in a layered dielectric (after Komsa and Pasquarello, Phys. Rev. Lett. 110, 095505, 2013), whose permittivity is the slab's own answer to a field in r²SCAN. With a hole the bands' fillings are held, with few or no empty bands, so VASP's warnings of too few bands and of their order are expected. The energy is minimised until a step gains under 3 meV, or for at most 16 steps (twice, if those still gain over 30), in PBEsol from the ground state's orbitals, and then in each other functional from the last one's. That aims at the state which grows out of the ground state, though where the hole pulls an empty level down, electrons can drift into it. Charges are Bader's, from critic2, and count the hole's own. They're only a rough guide to a shift, since a hole makes its atom's basin swell, and the border between two atoms of one element moves easily. So a species' gain of Bader electrons overstates what the hole draws from the slab, most of all where its atom is bonded to the surface. A bond here is a distance within about 0.4 Å of the sum of two covalent radii.", "scale": "The calculation gives only differences, so each functional is made to match one measured line of each element, which no shift depends on: C 1s at 290.84 eV in CH4 gas (as given by Wang and Chong, 2025); O 1s at 539.9 eV in H2O gas (as given by Ozaki et al., 2016); Al 2p3/2 at 72.7 eV from the Fermi level in aluminium (as given by Preobrajenski et al., 2021), with HSE06 made to match r²SCAN on AlCl3 gas instead. ", "known_errors": "Our lab check was on OH, water and small molecules on oxides, half of them on TiO₂. r²SCAN missed 14 measured shifts between two lines of one element in one sample by 0.30 eV on average, or 11% of their mean size (HSE06 by 0.31 eV and PBEsol by 0.29 eV), and by 1.1 at most, and had the right sign in 14 of the 14 of 0.2 eV or more. It missed 4 distances between lines of unlike elements by 0.34 eV on average, or 0.16% (HSE06 by 0.26 eV and PBEsol by 0.53 eV), and by 0.5 at most. That met our own marks. The scale of Al is set in a metallic crystal, and carries over to other materials less well. On such scales r²SCAN's binding energies of gases were off from measurements by -0.1 to +0.1 eV for Sn, -1.2 to -0.3 eV for Ti, -1.1 to -0.3 eV for Cr, +0.3 to +0.4 eV for Fe and +0.2 to +0.9 eV for Co (at most 0.3%), and no other element was tested. A distance between such a line and another element's has that error too, and shifts between like compounds should be surer. On the molecules by which we chose the PAW files, r²SCAN's shifts differed on average from those of all-electron PySCF, whose whole core relaxes, by 0.05 eV for C (1%; 10 molecules; 0.03 eV in the final-state part alone), 0.03 eV for O (2%; 8 molecules; 0.05 eV in the final-state part alone) and 0.15 eV for Al (6%; 6 molecules; 0.09 eV in the final-state part alone). In tests on a few insulators and semiconductors, a line moved by 0.03 eV on average and 0.16 at most with the holes twice as far apart, at the same coverage (21 holes, in PBEsol); by 0.03 eV on average and 0.10 at most with a thicker slab (9 holes, in PBEsol); by 0.01 eV on average and 0.08 at most with a finer k-mesh (15 holes, in PBEsol); by 0.03 eV on average and 0.13 at most with a cutoff of 600 eV and exact projectors (9 holes, in r²SCAN). Between our thin slabs of one compound, the distance of the substrate's own lines from each other varies by up to about 0.4 eV (0.7 in SrTiO₃). No shift of a surface species from a free molecule was checked against measurements, and such a one also has the error of the face's vacuum level. The lines are for this coverage, and include the field of the species in the other cells. In three PBEsol tests outside metals, a quarter of the coverage moved a line by 0.14 to 0.37 eV, or 14 to 27% of the species' change to the vacuum level. A line also depends on its structure: bonds 0.02 Å shorter moved one molecule's Hf 4f by 0.22 eV.", "substrate": {"about": "Its own lines are of a hole on one atom near the clean slab's middle, which is only 4 Å under its outermost atoms, moved by their initial-state shifts to the mean of that element's atoms there.", "binding_energy_eV": {"Al 2p3/2": {"r²SCAN": 80.01, "HSE06": 79.96, "PBEsol": 79.77}, "O 1s": {"r²SCAN": 536.87, "HSE06": 536.83, "PBEsol": 536.89}}, "standard_deviation_of_those_atoms'_levels_in_r²SCAN_eV": {"Al": 0.31, "O": 0.49}, "electronic_permittivity_in_the_slab's_middle_in_r²SCAN": 2.8, "change_of_the_vacuum_level_from_the_clean_face's_in_r²SCAN_eV": -0.52}, "lines": [{"line": "C 1s", "atom": "C1", "which_is": "C in CO, bonded to O, and to Al of the surface", "atoms_like_it_with_itself": 1, "bond_lengths_ang": {"O": [1.12], "surface Al": [2.14]}, "height_over_the_clean_face's_outermost_heavy_atom_ang": 1.6, "binding_energy_eV": {"r²SCAN": null, "HSE06": null, "PBEsol": null}}, {"line": "O 1s", "atom": "O2", "which_is": "O in CO, bonded to C", "atoms_like_it_with_itself": 1, "bond_lengths_ang": {"C": [1.12]}, "height_over_the_clean_face's_outermost_heavy_atom_ang": 2.6, "rerun": "So r²SCAN and HSE06 were run again from r²SCAN's own ground state, which stops sooner, with less of that transfer, and those are the values here. Where a transfer is real, the first value may be the better one. PBEsol's correction for the images takes the new dipole too. At first r²SCAN gave 541.23 eV.", "doubt": "Its energy was slow to settle, probably as electrons drifted into a level that the hole pulls down. So every functional's value may include some or all of that transfer, and a measured line may be split, or lie higher. ", "binding_energy_eV": {"r²SCAN": 541.61, "HSE06": 541.93, "PBEsol": 541.41}, "shifts": [{"from": "the substrate's own line", "eV": {"r²SCAN": 4.74, "HSE06": 5.1, "PBEsol": 4.52}, "initial-state_part_in_r²SCAN_eV": 4.24, "final-state_part_in_r²SCAN_eV": 0.5}, {"from": "free CO's O bonded to C", "eV": {"r²SCAN": -1.04, "HSE06": -0.68, "PBEsol": -1.33}, "initial-state_part_in_r²SCAN_eV": 1.51, "final-state_part_in_r²SCAN_eV": -2.55}], "in_r²SCAN": {"bader_charge_without_and_with_the_hole_e": [-1.1, -0.61], "species'_gain_of_bader_electrons_with_the_hole": 0.52, "correction_for_the_hole's_images_already_included_eV": 2.95}}, {"line": "Al 2p3/2", "atom": "Al3", "which_is": "surface Al bonded to 3 O, and to C of the species", "atoms_like_it_with_itself": 1, "bond_lengths_ang": {"O": [1.69, 1.69, 1.78], "species C": [2.14]}, "height_over_the_clean_face's_outermost_heavy_atom_ang": -0.3, "binding_energy_eV": {"r²SCAN": 79.77, "HSE06": 79.75, "PBEsol": 79.59}, "shifts": [{"from": "the substrate's own line", "eV": {"r²SCAN": -0.24, "HSE06": -0.21, "PBEsol": -0.18}, "initial-state_part_in_r²SCAN_eV": -0.63, "final-state_part_in_r²SCAN_eV": 0.39}], "in_r²SCAN": {"bader_charge_without_and_with_the_hole_e": [2.46, 2.9], "correction_for_the_hole's_images_already_included_eV": 2.76}}], "agreement_of_the_functionals": {"shifts_whose_sign_they_agree_on": 3, "shifts_whose_sign_they_disagree_on": 0, "their_mean_span": "0.43 eV, or 22% of the shifts' mean size"}, "clean_face's_top_atoms'_binding_energies_in_r²SCAN_eV": ["O bonded to 3 Al, 0.7 Å deep: 536.45", "O bonded to 3 Al, 1.3 Å deep: 537.56", "Al bonded to 4 O, 1.8 Å deep: 80.06", "O bonded to 2 Al, 1.2 Å deep: 535.84", "O bonded to 2 Al, 0.9 Å deep: 536.95", "Al bonded to 5 O, 0.9 Å deep: 79.80", "Al bonded to 5 O, 2.2 Å deep: 80.39", "Al bonded to 3 O, 0.5 Å deep: 79.98"], "structure": {"about": "In Å, with z along the outward normal. The atoms with lines are numbered, and the rest of the species and the slab's nearest atoms follow.", "cell_ang": [[10.363, 0.0, 0.0], [-0.074, 10.699, 0.0], [0.0, 0.0, 23.0]], "atoms": ["C1 0.00 0.00 0.00", "O2 -0.18 -0.51 0.98", "Al3 -0.23 0.88 -1.94", "O -1.89 0.78 -1.64", "O 0.90 2.11 -2.18", "O 0.42 -0.44 -2.93", "Al -0.77 -1.38 -3.86", "Al -2.93 -0.29 -2.60", "Al 2.10 -0.64 -3.35", "O -2.13 -0.19 -4.24", "Al 2.40 2.34 -2.97", "O -1.95 -1.79 -2.31", "O -0.18 1.32 -5.23", "O -2.11 3.03 -3.96", "Al -0.57 3.00 -4.81", "O 3.24 0.67 -2.84"]}, "run_times": ["the ground state of a slab in VASP, in PBEsol and then r²SCAN and then HSE06, with its answer to a field (101 atoms): 677 s on 16 vCPUs (AMD EPYC).", "a core hole of a slab in VASP, in PBEsol and then r²SCAN and then HSE06, 3 runs (101 atoms): 400 to 811 s each on 16 vCPUs (Intel Xeon).", "a core hole of a slab in VASP, in r²SCAN and then HSE06 (101 atoms): 657 s on 16 vCPUs (AMD EPYC)."]}